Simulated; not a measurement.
{"formula": "PbTi4(PO4)6", "space_group": "R-3", "property": "Bader charges", "method": {"name": "r²SCAN, with Bader's analysis of the density", "program": "our DFT code", "known_error": "In our tests on over 100 crystals, our DFT code's and VASP's mean charges of an element differed by 0.01 e in the median, and by about 0.3 e at most, in perchlorates, where our DFT code's match a calculation with all the electrons."}, "notes": ["Sites are numbered by element in the order of the structure's list, and are given only where an element's atoms differ by 0.05 e or more.", "A Bader charge is not an oxidation state: in a salt it's usually smaller, and in an alloy it also counts how the atoms share the space.", "Our own script averages the atoms' charges, and gives any maximum of the density on a bond between two like atoms of a non-metal or metalloid to those atoms.", "The values leave out spin–orbit coupling.", "The remaining notes are on the crystal's structure and ground state.", "In a wide-gap oxide of Ti, V, Nb, Ta, Mo or W, the gap in r²SCAN is typically 0 to 15% below the measured edge of absorption, by our tests."], "structure": {"cell": {"a": 8.339, "c": 22.755}, "sites": [["Pb", "3a", 0, 0, 0], ["Ti", "6c", 0, 0, 0.1497], ["Ti", "6c", 0, 0, 0.3544], ["P", "18f", 0.0025, 0.2848, 0.7482], ["O", "18f", 0.0114, 0.1878, 0.0916], ["O", "18f", 0.0171, 0.8205, 0.1945], ["O", "18f", 0.0693, 0.217, 0.3999], ["O", "18f", 0.0755, 0.2174, 0.6979]], "relaxed_in": "r²SCAN", "starting_structure": "a calculated one from the Materials Project"}, "values": {"mean_charges_e": {"Pb": 1.57, "Ti": 2.47, "P": 3.91, "O": -1.46}, "charges_of_unlike_sites_e": {"O1": -1.48, "O2": -1.42, "O3": -1.43, "O4": -1.48}, "mean_basin_volumes_Å3": {"Pb": 22.2, "Ti": 6.8, "P": 2.7, "O": 15.5}}, "ground_state": {"method": "r²SCAN", "program": "our DFT code", "energy_above_hull_meV_per_atom": 0, "magnetic_order": "none"}, "notes_on_the_results": {"notes": ["The basins leave out 4% of the cell, where the density is under 0.001 electrons per bohr³."]}, "run_times": {"this_property": ["Our DFT code, r²SCAN single point with Bader charges (35 atoms, 98 k-points): 28 s on 16 vCPUs (AMD EPYC)."]}}